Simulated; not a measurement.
{"formula": "Zr3N4", "space_group": "Fd-3m", "property": "spin–orbit splittings at the band edges", "method": {"name": "r²SCAN with spin–orbit coupling", "program": "dft", "known_error": "In our tests on 11 semiconductors with no atom heavier than tellurium, r²SCAN's split-off energies were typically 5% under the measured ones (in Carrier and Wei, arXiv:cond-mat/0403409), while its gaps are usually too narrow, and its spin splittings have had only one test against measurement (Sakano et al., arXiv:1205.3005)."}, "notes": ["The bands, and so the gap, were made self-consistent with spin–orbit coupling, with no atom moved.", "The crystal has an inversion, which with time reversal keeps every level twofold, so no band's spins are split."], "caution": "The crystal's structure or ground state is in some doubt; see the notes after the results.", "structure": {"origin_choice": 2, "cell": {"a": 9.138}, "sites": [["Zr", "8a", 0.125, 0.125, 0.125], ["Zr", "16d", 0.5, 0.5, 0.5], ["N", "32e", 0.2579, 0.2579, 0.2579]], "relaxed_in": "r²SCAN", "starting_structure": "a calculated one from the Materials Project"}, "values": {"r²SCAN_gap_without_the_coupling_eV": 0.97, "r²SCAN_gap_with_the_coupling_eV": 0.97, "valence_top_at": "X", "conduction_bottom_at": "Γ", "valence_spin_splitting_meV": 0, "valence_spin_splitting_coefficient_α_eV_Å": 0, "conduction_spin_splitting_meV": 0, "conduction_spin_splitting_coefficient_α_eV_Å": 0}, "measured": ["Measured on Zr3N4 (cubic Th3P4 type, I-43d): band gap 1.6 eV (direct; spectroscopy combined with theory, soft X-ray spectroscopy).", "Measured on Zr3N4 (phase not stated): band gap 2.2 eV (approximate value)."], "ground_state": {"method": "r²SCAN", "program": "dft", "energy_above_hull_meV_per_atom": 43, "magnetic_order": "none"}, "notes_on_the_results": {"notes": ["Without the coupling, neither edge is a threefold level that lies clear of the other bands, so no split-off energy is given.", "The remaining notes are on the crystal's structure and ground state.", "The crystal lies 43 meV per atom above another structure of this formula, one from the Materials Project in space group Pnma.", "At its size, the gap in r²SCAN is typically 20 to 40% too narrow, by our tests, and can be under half the real one."]}, "run_times": {"this_property": ["r²SCAN+SOC single point with band energies (14 atoms, 5×5×5 k-mesh, with a search for the band edges over many further k-points): 9 s on 16 vCPUs (AMD EPYC)."]}}